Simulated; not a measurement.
{"property": "energy of a planar fault", "host": "Ir3Ta", "host_structure": "L1₂", "fault": "superlattice intrinsic stacking fault on (1 1 1), with a shift of 1/3[-1 -1 2]", "series": ["The superlattice intrinsic stacking fault on (1 1 1), with a shift of 1/3[-1 -1 2] in L1₂ crystals", "Planar faults in L1₂ Ir3Ta"], "definition": "The energy is the excess over the perfect crystal, for each unit of the fault's area. A negative energy means that the faulted crystal lies below the perfect one.", "method": "r²SCAN, with plane waves and PAW, in a periodic cell of 44 atoms with no vacuum, and one fault in its 25 Å. The learned potential PET-MAD relaxed 4 shaken starts, and 4 in cells doubled in the plane. r²SCAN relaxed the ideal structure, the potential's lowest and a shake of the best, with the atoms and the cell's third vector free. No atom was added or removed. The plane waves faded out smoothly about a cutoff of 570 eV, with Gaussian smearing of 0.2 eV, and energies are taken to zero width. It was relaxed on 8×8×2 k-points, and its energy is on 15×15×4. The DFT code's search for lower electronic states ran on each final structure, on the coarser mesh, and included magnetic ones. PBEsol, RPBE and LDA repeated it as single points on r²SCAN's structures, at 330, 330 and 330 eV. The structures were scaled by 0.996 for PBEsol, 1.010 for RPBE and 0.991 for LDA, which brings the pure host to that functional's own volume. There is no spin–orbit coupling, and no vibration or temperature. Neighbours are listed out to 3.36 Å, or to 1.22 times the nearest one's distance if that is more.", "known_errors": "This method missed its check against measurements. On 15 faults in eight ordered metals the median error was 41% (57 mJ/m²), 13 were too high, seven of them twofold or more, and only 52 of 75 pairs were in the right order. Cells half as long again moved 14 faults' energies by 1.2 mJ/m² (0.5%) on average, and at most by 9 (2.5%). A search with about three times the starts changed none of 19 boundaries drawn at random. A metal's expansion is an estimate, corrected by the finer mesh's stress and a guessed stiffness, and can differ by 0.05 Å from its relaxed structure's.", "fault_energy_mJ_per_m2": {"r2SCAN": 26.6, "PBEsol": 2.9, "RPBE": 14.9, "LDA": -4.9}, "agreement": "The methods disagree on the sign. They span 31.5, or 256% of their mean size.", "at_the_fault_r2SCAN": {"energy_for_each_cell_of_the_plane_meV": 43.6, "area_of_that_cell_ang2": 26.33, "on_the_coarser_mesh_mJ_per_m2": 37.9, "expansion_along_the_normal_ang": -0.03, "nearest_inequivalent_atoms": [{"element": "Ir", "height_ang": -3.4, "neighbours_ang": "4 Ir at 2.743, 2 Ir at 2.748, 3 Ta at 2.757, 2 Ir at 2.771, 1 Ta at 2.799", "bader_charge_e": -0.58}, {"element": "Ta", "height_ang": -3.35, "neighbours_ang": "3 Ir at 2.725, 6 Ir at 2.758, 3 Ir at 2.791", "bader_charge_e": 1.8}, {"element": "Ir", "height_ang": -1.16, "neighbours_ang": "2 Ir at 2.705, 2 Ta at 2.726, 2 Ir at 2.742, 2 Ir at 2.747, 2 Ta at 2.758, 2 Ir at 2.809", "bader_charge_e": -0.62}, {"element": "Ta", "height_ang": -1.1, "neighbours_ang": "3 Ir at 2.727, 6 Ir at 2.758, 3 Ir at 2.799", "bader_charge_e": 1.78}, {"element": "Ta", "height_ang": 1.03, "neighbours_ang": "3 Ir at 2.727, 6 Ir at 2.758, 3 Ir at 2.799", "bader_charge_e": 1.78}, {"element": "Ir", "height_ang": 1.1, "neighbours_ang": "2 Ir at 2.705, 2 Ta at 2.726, 2 Ir at 2.742, 2 Ir at 2.747, 2 Ta at 2.758, 2 Ir at 2.809", "bader_charge_e": -0.62}, {"element": "Ta", "height_ang": 3.29, "neighbours_ang": "3 Ir at 2.725, 6 Ir at 2.758, 3 Ir at 2.791", "bader_charge_e": 1.8}, {"element": "Ir", "height_ang": 3.34, "neighbours_ang": "4 Ir at 2.743, 2 Ir at 2.748, 3 Ta at 2.757, 2 Ir at 2.771, 1 Ta at 2.799", "bader_charge_e": -0.58}]}, "starts_on_the_coarser_mesh_r2SCAN": [{"start": "the ideal structure", "atoms": 44, "energy_mJ_per_m2": 37.9, "sideways_move_from_the_ideal_ang": 0.0, "ended": "as the one given"}, {"start": "the potential's lowest", "atoms": 44, "energy_mJ_per_m2": 37.9, "sideways_move_from_the_ideal_ang": 0.0}, {"start": "a shake of the best", "atoms": 44, "energy_mJ_per_m2": 37.9, "sideways_move_from_the_ideal_ang": 0.0}], "perfect_crystal_r2SCAN": {"space_group": "Pm-3m (221)", "unstrained_cell_to_which_the_indices_refer": {"a_ang": 3.899, "b_ang": 3.899, "c_ang": 3.899, "alpha": 90.0, "beta": 90.0, "gamma": 90.0}, "bulk_modulus_at_fixed_shape_and_sites_GPa": 349, "atoms": [{"element": "Ir", "neighbours_ang": "8 Ir at 2.757, 4 Ta at 2.757", "bader_charge_e": -0.6}, {"element": "Ta", "neighbours_ang": "12 Ir at 2.757", "bader_charge_e": 1.8}]}, "structure_r2SCAN": {"space_group": "P-3m1 (164)", "cell_ang": [[5.514, 0.0, 0.0], [2.757, 4.775, 0.0], [0.0, 0.0, 24.73]], "atoms_ang": ["Ir 4.135 3.980 1.143", "Ir 5.514 1.591 1.143", "Ir 6.893 3.980 1.143", "Ta 2.757 1.592 1.143", "Ir 4.135 0.797 3.393", "Ir 2.757 3.182 3.393", "Ir 1.380 0.797 3.393", "Ta 5.514 3.184 3.405", "Ir 1.378 2.388 5.645", "Ir 2.757 0.000 5.645", "Ir 4.136 2.388 5.645", "Ta 0.000 0.000 5.644", "Ir 4.143 3.975 7.887", "Ir 5.514 1.600 7.887", "Ir 6.886 3.975 7.887", "Ta 2.757 1.592 7.937", "Ir 4.162 0.781 10.127", "Ir 2.757 3.214 10.127", "Ir 1.353 0.781 10.127", "Ta 5.514 3.184 10.195", "Ir 4.110 3.995 12.387", "Ir 5.514 1.562 12.387", "Ir 6.919 3.995 12.387", "Ta 2.757 1.592 12.320", "Ir 4.129 0.800 14.627", "Ir 2.757 3.176 14.627", "Ir 1.386 0.800 14.627", "Ta 5.514 3.184 14.578", "Ir 1.379 2.387 16.870", "Ir 2.757 0.000 16.870", "Ir 4.135 2.387 16.870", "Ta 0.000 0.000 16.871", "Ir 4.137 3.979 19.122", "Ir 5.514 1.593 19.122", "Ir 6.892 3.979 19.122", "Ta 2.757 1.592 19.110", "Ir 4.136 0.796 21.372", "Ir 2.757 3.184 21.372", "Ir 1.378 0.796 21.372", "Ta 5.514 3.184 21.372", "Ir 1.379 2.388 23.622", "Ir 2.757 0.000 23.622", "Ir 4.136 2.388 23.622", "Ta 0.000 0.000 23.622"]}, "run_times": ["r²SCAN relaxation of the perfect crystal, in the DFT code (4 atoms): 40 s on 8 vCPUs (AMD EPYC).", "a search of a boundary's structures on the learned potential PET-MAD (44 atoms): 40 s on 16 vCPUs (Intel Xeon).", "r²SCAN relaxation of a fault, with single points of it and of the perfect crystal, in the DFT code (44 atoms): 2,194 s on 16 vCPUs (AMD EPYC).", "PBEsol search for the perfect crystal's volume, in the DFT code (4 atoms): 6 s on 8 vCPUs (AMD EPYC).", "PBEsol single points on r²SCAN's structures, in the DFT code (44 atoms): 445 s on 16 vCPUs (Intel Xeon).", "RPBE search for the perfect crystal's volume, in the DFT code (4 atoms): 7 s on 8 vCPUs (AMD EPYC).", "RPBE single points on r²SCAN's structures, in the DFT code (44 atoms): 363 s on 16 vCPUs (AMD EPYC 9755).", "LDA search for the perfect crystal's volume, in the DFT code (4 atoms): 5 s on 8 vCPUs (AMD EPYC).", "LDA single points on r²SCAN's structures, in the DFT code (44 atoms): 336 s on 16 vCPUs (AMD EPYC 9755)."]}